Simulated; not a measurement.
{"material": "amorphous SiO₂/largely crystalline HfO₂ with an oxide layer of 75% Be and 25% Tb", "family": "dipole layers between amorphous silica and largely crystalline hafnia", "design": {"dopant": "Be", "codopant": "Tb", "share": 25}, "added_cations_1e14_per_cm2": {"Be": 5.44, "Tb": 1.81}, "method": "Learned potentials made this structure. NEP89 quenched the two films, and PET-MAD relaxed them, and then, with every mass set to 25 u, melted the middle of the stack at 5000 K, held it at 3200 K for 4.5 ps, cooled it to 1400 K in 9 ps and then to 100 K, and relaxed it. r²SCAN in our DFT code at 500 eV (PAW, Γ point, dipole correction) then relaxed it for up to 12 steps, towards 0.12 eV/Å. Atoms tagged 0 stayed where the potentials put them, and those tagged 2 moved as one body. The undoped stacks' and crystalline oxides' values were calculated beforehand in our DFT code, with the same PAW files. A threshold shift is the vacuum step of a blank, which is the same stack with a layer of HfO₂, less this stack's. The learned potential is poor for open 4f shells, so it melted Y in place of Tb, and only the DFT relaxation tells the two apart. There Tb is trivalent, with its 4f electrons held in the core, so their levels are left out of the gap.", "check_against_measurements": "This method missed its check: for six elements, differences between mean shifts were 0.32 V off, where 0.25 was allowed and predicting no change gives 0.44. That supports a large change's direction, and not its size. The other quantities are unchecked. No measured shift was compared for Be. No measured shift was compared for Tb.", "limits": "There is no silicon channel, gate metal or fixed charge, and the layer was put at the interface by hand. The potentials have no explicit long-range electrostatics. PET-MAD's energies favour large dipoles more than r²SCAN's do, so it probably exaggerates differences between layers. The slab's free faces can set its gap. The melt's height is fixed by an assumed volume for each oxide, which the added thickness mostly repeats.", "note": "This is one small glass. Its step scatters from glass to glass by 0.6 to 1.2 V, depending on the layer, so only the mean of many is a prediction. A state's shares are as our DFT code divides it among the atoms, and another division would give other shares.", "caution": "Some of these results are doubtful; see the notes after them.", "zero_of_the_shifts": "The blank only adds HfO₂ to HfO₂, which should shift nothing, yet its vacuum step lies 0.26 ± 0.05 V from that of the stack with no layer, for an unknown cause. So the zero of these shifts is unsure by about that much, and those from the blank were mostly more negative than the measured ones. This layer's mean shift is negative from the blank and positive from the stack with no layer, so the calculation doesn't show which way it moves a threshold.", "threshold_shift_of_all_cells_V": {"mean": -0.131, "standard_error": 0.073, "cells": 128, "mean_from_the_stack_with_no_layer": 0.133}, "r2SCAN": {"vacuum_step_hafnia_less_silica_eV": -1.327, "slab_gap_eV": 4.033, "highest_filled_state_shares": {"O": 0.96, "Si": 0.0, "Hf": 0.04, "Tb": 0.0, "Be": 0.0}, "lowest_empty_state_shares": {"O": 0.4, "Si": 0.0, "Hf": 0.58, "Tb": 0.01, "Be": 0.01}, "threshold_shift_V": -0.534, "largest_force_left_eV_per_angstrom": 0.105, "dopants": {"Be": {"effective_coordination_number": 3.26, "oxygen_bond_angstrom": 1.611, "share_of_its_oxygens_on_Si": 0.28, "share_of_its_oxygens_on_Hf": 0.72}, "Tb": {"effective_coordination_number": 4.59, "oxygen_bond_angstrom": 2.229, "share_of_its_oxygens_on_Si": 0.27, "share_of_its_oxygens_on_Hf": 0.82}}, "Si_O_Si_bridges": 43, "oxygens_on_one_Si": 10, "O_O_bonds": 0}, "structure_from_the_learned_potentials": {"cell_angstrom": [10.5, 10.5, 28.0], "elements": "O O O O Si O Si O O O O O Si O O Si Si Si O Si Si O O O Si O Si O O Si O O O Si O O O O O Si Si O O Si O O O O O Si Si O O O O O O Si Si O Si O O O Si Si O O Si O O Si O Hf Hf O O O O O O O O O O O O Hf O O Hf Hf O O O Hf Hf O O Hf O Hf Hf O Hf Hf Hf Hf O O Hf O Hf O O O O O O O O O O Hf O O O O Hf Hf Hf Hf O O O O Hf O Hf O O Hf O O Tb O O O O O O Be Be Be Tb O Be O Be O Be", "tags": "01001111001000010100011011110001001000001110110010001011111100011010110121211222221112211222122211121112112111222212111121112122211212222221211111111111111111111", "positions_angstrom": [[7.958, 3.794, 7.627], [6.142, 8.583, 10.016], [5.118, 6.359, 5.327], [9.864, 5.05, 6.076], [3.019, 9.438, 9.626], [8.973, 2.844, 11.154], [4.807, 5.492, 13.619], [4.667, 1.879, 13.553], [9.252, 0.925, 7.778], [0.346, 1.408, 5.645], [3.908, 4.754, 14.701], [6.62, 9.999, 7.641], [1.799, 3.466, 8.589], [5.679, 4.941, 7.416], [5.818, 0.955, 5.468], [0.697, 6.205, 11.39], [1.825, 1.175, 6.323], [6.377, 7.041, 10.504], [1.164, 7.209, 6.534], [4.845, 2.131, 6.019], [5.746, 4.946, 5.783], [6.01, 3.81, 9.633], [5.701, 4.317, 12.919], [1.703, 10.051, 6.328], [0.063, 3.155, 11.113], [4.891, 6.178, 10.153], [8.532, 1.616, 14.266], [6.488, 2.016, 11.766], [5.318, 7.782, 7.657], [0.31, 5.913, 7.108], [3.46, 8.271, 5.982], [0.275, 4.659, 11.689], [8.858, 8.914, 8.807], [5.643, 9.071, 8.59], [3.466, 8.34, 10.802], [2.117, 8.838, 8.407], [7.311, 4.863, 5.318], [4.976, 3.59, 5.267], [1.847, 2.175, 7.611], [2.095, 8.552, 6.809], [9.099, 7.354, 9.331], [0.922, 9.814, 12.568], [7.979, 0.599, 10.127], [9.296, 1.217, 6.149], [1.013, 6.974, 12.749], [0.604, 3.111, 9.614], [4.357, 10.012, 8.908], [9.771, 6.56, 8.133], [7.178, 2.547, 14.252], [6.4, 3.652, 8.1], [5.002, 7.804, 6.057], [8.697, 2.614, 5.573], [10.088, 7.11, 10.602], [8.28, 0.032, 5.599], [10.472, 0.066, 10.074], [8.555, 0.851, 12.807], [3.225, 3.822, 9.268], [9.136, 0.004, 9.132], [8.009, 1.568, 11.426], [2.11, 6.156, 10.524], [6.719, 10.214, 6.004], [3.318, 1.574, 5.745], [5.481, 2.404, 7.529], [0.841, 1.895, 11.845], [0.955, 0.339, 11.342], [8.514, 4.124, 6.13], [2.471, 0.125, 10.622], [6.064, 8.851, 5.379], [5.966, 2.733, 13.157], [7.679, 6.6, 9.66], [1.253, 4.799, 7.84], [3.544, 6.703, 11.01], [6.203, 2.432, 20.91], [1.277, 8.391, 14.041], [7.668, 2.429, 22.302], [5.973, 9.346, 13.731], [7.481, 9.851, 17.889], [0.95, 5.932, 20.913], [0.95, 9.436, 20.909], [0.952, 2.435, 20.919], [8.926, 9.445, 20.712], [3.714, 7.686, 22.668], [2.213, 4.1, 18.27], [8.312, 0.516, 15.512], [5.433, 4.073, 19.028], [6.52, 4.177, 22.732], [3.677, 9.446, 20.713], [3.373, 7.666, 16.632], [0.993, 4.45, 15.185], [3.712, 4.184, 22.679], [5.09, 7.68, 21.203], [7.672, 5.929, 22.301], [5.35, 0.709, 16.406], [1.275, 7.684, 22.721], [8.928, 2.433, 20.72], [5.084, 0.682, 21.202], [5.96, 5.974, 18.586], [10.253, 9.618, 17.152], [2.926, 10.388, 14.428], [10.334, 0.685, 21.204], [5.448, 0.485, 19.107], [6.545, 9.756, 15.688], [3.257, 0.79, 16.189], [6.525, 7.68, 22.728], [1.263, 5.976, 18.589], [5.639, 2.169, 18.094], [7.672, 9.434, 22.298], [1.233, 2.401, 18.696], [10.436, 0.66, 19.119], [2.422, 9.454, 16.794], [2.422, 5.932, 22.298], [6.199, 9.431, 20.913], [2.421, 2.433, 22.307], [8.96, 4.184, 22.676], [2.457, 7.658, 18.578], [1.268, 0.682, 22.731], [2.359, 0.863, 18.243], [7.385, 7.867, 15.864], [5.72, 7.906, 19.095], [5.698, 6.666, 14.338], [8.959, 0.681, 22.677], [10.494, 7.652, 18.987], [10.387, 4.214, 19.19], [8.997, 4.068, 17.823], [6.517, 0.682, 22.727], [7.638, 2.452, 17.734], [3.71, 0.685, 22.675], [1.272, 4.186, 22.733], [10.337, 7.685, 21.2], [8.988, 0.642, 17.56], [1.298, 9.456, 18.5], [10.336, 4.181, 21.207], [10.204, 5.601, 17.121], [8.927, 5.935, 20.716], [8.964, 7.686, 22.669], [3.68, 5.93, 20.716], [2.421, 9.437, 22.297], [3.677, 2.437, 20.721], [5.084, 4.178, 21.207], [7.738, 5.66, 17.856], [6.201, 5.928, 20.916], [2.818, 4.108, 16.158], [4.99, 6.202, 16.898], [1.918, 2.266, 15.741], [9.145, 7.636, 17.05], [9.833, 2.443, 14.548], [2.104, 6.031, 16.682], [4.111, 2.71, 16.942], [0.131, 7.389, 15.361], [3.881, 6.247, 12.502], [5.08, 8.568, 16.253], [6.202, 7.812, 13.356], [6.241, 9.507, 19.049], [0.613, 2.964, 15.11], [4.222, 10.465, 12.838], [10.212, 2.46, 17.316], [4.596, 4.368, 9.59], [6.58, 7.151, 12.056], [5.91, 7.163, 15.849], [2.925, 7.685, 14.706], [0.648, 5.867, 15.768]]}, "structure_after_r2SCAN": {"cell_angstrom": [10.5, 10.5, 28.0], "elements": "O O O O Si O Si O O O O O Si O O Si Si Si O Si Si O O O Si O Si O O Si O O O Si O O O O O Si Si O O Si O O O O O Si Si O O O O O O Si Si O Si O O O Si Si O O Si O O Si O Hf Hf O O O O O O O O O O O O Hf O O Hf Hf O O O Hf Hf O O Hf O Hf Hf O Hf Hf Hf Hf O O Hf O Hf O O O O O O O O O O Hf O O O O Hf Hf Hf Hf O O O O Hf O Hf O O Hf O O Tb O O O O O O Be Be Be Tb O Be O Be O Be", "tags": "01001111001000010100011011110001001000001110110010001011111100011010110121211222221112211222122211121112112111222212111121112122211212222221211111111111111111111", "positions_angstrom": [[7.958, 3.794, 7.627], [6.09, 8.56, 10.027], [5.118, 6.359, 5.327], [9.864, 5.05, 6.076], [3.004, 9.468, 9.597], [8.901, 2.798, 11.089], [4.392, 5.296, 13.547], [4.266, 1.639, 13.084], [9.252, 0.925, 7.778], [0.346, 1.408, 5.645], [3.472, 4.523, 14.595], [6.62, 9.999, 7.641], [1.799, 3.466, 8.589], [5.679, 4.941, 7.416], [5.818, 0.955, 5.468], [0.564, 6.217, 11.36], [1.825, 1.175, 6.323], [6.278, 6.998, 10.479], [1.164, 7.209, 6.534], [4.845, 2.131, 6.019], [5.746, 4.946, 5.783], [6.005, 3.855, 9.623], [5.253, 4.153, 12.772], [1.703, 10.051, 6.328], [-0.017, 3.146, 11.073], [4.76, 6.177, 10.102], [8.033, 1.518, 14.216], [6.358, 2.056, 11.577], [5.318, 7.782, 7.657], [0.31, 5.913, 7.108], [3.46, 8.271, 5.982], [0.176, 4.656, 11.644], [8.858, 8.914, 8.807], [5.643, 9.071, 8.59], [3.378, 8.353, 10.791], [2.117, 8.838, 8.407], [7.311, 4.863, 5.318], [4.976, 3.59, 5.267], [1.847, 2.175, 7.611], [2.095, 8.552, 6.809], [9.014, 7.339, 9.299], [1.059, 9.789, 12.454], [7.89, 0.582, 10.06], [9.296, 1.217, 6.149], [0.869, 7.01, 12.702], [0.596, 3.091, 9.601], [4.357, 10.012, 8.908], [9.771, 6.56, 8.133], [6.616, 2.332, 14.154], [6.4, 3.652, 8.1], [5.002, 7.804, 6.057], [8.697, 2.614, 5.573], [9.915, 7.098, 10.619], [8.28, 0.032, 5.599], [10.405, 0.081, 10.057], [8.299, 0.822, 12.75], [3.209, 3.835, 9.279], [9.08, 0.002, 9.114], [7.866, 1.572, 11.342], [1.932, 6.222, 10.414], [6.719, 10.214, 6.004], [3.318, 1.574, 5.745], [5.481, 2.404, 7.529], [0.74, 1.888, 11.847], [0.916, 0.36, 11.275], [8.514, 4.124, 6.13], [2.422, 0.184, 10.518], [6.064, 8.851, 5.379], [5.561, 2.561, 12.906], [7.576, 6.596, 9.592], [1.253, 4.799, 7.84], [3.384, 6.69, 10.925], [5.37, 2.222, 20.769], [1.062, 8.339, 14.114], [6.834, 2.22, 22.161], [5.465, 9.125, 13.643], [6.787, 9.755, 17.799], [0.116, 5.722, 20.772], [0.117, 9.227, 20.768], [0.119, 2.225, 20.778], [8.092, 9.235, 20.571], [2.881, 7.476, 22.527], [1.525, 3.879, 18.192], [7.794, 0.353, 15.389], [4.823, 3.915, 18.902], [5.687, 3.968, 22.591], [2.844, 9.236, 20.572], [2.917, 7.475, 16.745], [0.587, 4.33, 15.001], [2.879, 3.974, 22.538], [4.257, 7.47, 21.062], [6.839, 5.719, 22.16], [4.769, 0.592, 16.277], [0.442, 7.475, 22.58], [8.095, 2.223, 20.579], [4.251, 0.472, 21.061], [5.5, 5.765, 18.498], [9.638, 9.421, 17.033], [2.494, 10.117, 14.511], [9.501, 0.475, 21.063], [4.68, 0.282, 18.962], [5.971, 9.626, 15.575], [2.67, 0.606, 16.22], [5.692, 7.47, 22.587], [0.636, 5.762, 18.507], [5.074, 1.982, 18.016], [6.839, 9.224, 22.157], [0.573, 2.2, 18.65], [9.735, 0.442, 19.019], [1.831, 9.212, 16.757], [1.589, 5.722, 22.157], [5.366, 9.222, 20.772], [1.588, 2.224, 22.166], [8.127, 3.974, 22.534], [1.785, 7.456, 18.571], [0.435, 0.472, 22.59], [1.668, 0.653, 18.165], [6.857, 7.759, 15.72], [4.984, 7.696, 18.942], [5.298, 6.444, 14.274], [8.126, 0.472, 22.536], [9.799, 7.42, 18.848], [9.61, 4.011, 19.025], [8.47, 3.849, 17.451], [5.684, 0.472, 22.586], [7.053, 2.284, 17.57], [2.877, 0.475, 22.534], [0.438, 3.976, 22.592], [9.504, 7.475, 21.059], [8.36, 0.449, 17.453], [0.627, 9.238, 18.419], [9.503, 3.972, 21.066], [9.734, 5.392, 16.902], [8.094, 5.725, 20.575], [8.131, 7.476, 22.528], [2.846, 5.72, 20.575], [1.588, 9.227, 22.156], [2.844, 2.227, 20.58], [4.251, 3.969, 21.066], [7.232, 5.452, 17.653], [5.368, 5.718, 20.775], [2.327, 3.938, 16.055], [4.532, 6.003, 16.813], [1.419, 2.088, 15.554], [8.659, 7.402, 16.808], [9.212, 2.494, 14.628], [1.655, 5.829, 16.662], [3.497, 2.524, 16.958], [-0.219, 7.251, 15.252], [3.589, 6.169, 12.416], [4.57, 8.419, 16.225], [5.85, 7.607, 13.32], [5.507, 9.321, 18.886], [0.15, 2.856, 14.945], [3.649, 10.171, 12.745], [9.664, 2.189, 17.203], [4.58, 4.386, 9.601], [6.417, 7.025, 12.043], [5.401, 7.015, 15.762], [2.567, 7.418, 14.79], [0.259, 5.73, 15.635]]}, "notes_on_the_results": {"known_limit": "Where our DFT code holds a lanthanide's 4f shell in the core, it uses pslibrary's PAW files with an added f projector. That projector was set by agreement with VASP, so a repeat in VASP isn't wholly independent. "}, "run_times": ["melt and quench of 2 cells with the learned potential PET-MAD, 64 runs (161 atoms): 2,638 to 6,477 s each on 4 vCPUs (AMD EPYC, Intel Xeon).", "r²SCAN relaxation in our DFT code, 128 runs (161 atoms): 132 to 972 s each on 16 vCPUs (AMD EPYC, Intel Xeon).", "HSE06 single point in our DFT code, 4 runs (161 atoms): 801 to 875 s each on 16 vCPUs (AMD EPYC, Intel Xeon)."]}